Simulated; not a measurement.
{"formula": "Fr2RbYbF6", "space_group": "Fm-3m", "property": "magnetic ground state among collinear orders", "method": {"name": "r²SCAN", "program": "dft", "known_error": "On compounds of Ce, Yb and the actinides in our tests, it told rightly whether a magnet has a net moment or is an antiferromagnet in 29 of 41, and gave moments to 30 of 43 that have no magnetic order."}, "notes": ["The moments are spins alone, and a site's is that within a sphere whose radius is about 0.4 of its atom's shortest bond.", "The values with spin–orbit coupling rest on a further run, with no atom moved and the spins started along c. All the others leave it out.", "Nearly all the compounds of Fr from which the hull is built are copies of like elements' compounds, so a missing competing phase is likelier than usual.", "r²SCAN binds trivalent Yb too weakly, by about 0.6 eV for each Yb atom beyond its usual error, and divalent YbCl₂ by 0.4, in our tests against measurement. It also puts Yb's filled 4f levels too high, which narrows the gap of a compound of divalent Yb or closes it.", "Beside the open 4f shell of trivalent Ce, Eu or Yb, the gap in r²SCAN usually opens at the 4f levels, and was 4 to 8 times too narrow in our tests on five oxides.", "With spin–orbit coupling a gap in r²SCAN is usually too narrow, so it needn't be nearer the real one than the gap without."], "caution": "Some of these results are doubtful; see the notes after them.", "values": {"magnetic_order": "ferromagnetic", "kind_of_order_is_decided_in_this_method": false, "net_moment_μB_per_formula_unit": 1.0, "magnetisation_T": 0.052, "site_moments_μB": {"Yb": 0.96}, "with_spin_orbit": {"sizes_of_spin_moments_μB": {"Yb": 0.89}, "net_spin_moment_μB_per_formula_unit": 0.92}, "without_it_on_the_same_k_points": {"sizes_of_spin_moments_μB": {"Yb": 0.96}, "net_spin_moment_μB_per_formula_unit": 1.0}, "list_of_orders_from_another_structure_or_filling": [{"order": "parallel spins", "energy_meV_per_magnetic_atom": 0}, {"order": "spins opposed in half of the Yb–Yb pairs at 6.82 Å", "energy_meV_per_magnetic_atom": 0.1}, {"order": "spins opposed in 2/3 of the Yb–Yb pairs at 6.82 Å", "energy_meV_per_magnetic_atom": 1.3}]}, "structure": {"cell": {"a": 9.647}, "sites": [["Fr", "8c", 0.25, 0.25, 0.25], ["Rb", "4a", 0, 0, 0], ["Yb", "4b", 0.5, 0.5, 0.5], ["F", "24e", 0.2784, 0, 0]], "relaxed_in": "r²SCAN", "starting_structure": "a guess, made by putting other elements into another crystal's structure, with its cell estimated from like compounds, by learned potentials and a fit to DFT's volumes"}, "ground_state": {"method": "r²SCAN", "program": "dft", "energy_above_hull_meV_per_atom": 0}, "notes_on_the_results": {"notes": ["By their coarse meshes of k-points, the list's energies can be several meV off.", "The runs in the list of orders had another structure, spin state or filling of the orbitals than the ground state, so their energies don't measure the coupling of its spins.", "The magnetic order is undecided, since the lowest states are too close to rank with confidence. One of them has opposed spins and no net moment, and the values are for another.", "This is the lowest state found from 12 collinear starts. The list's distances and energies, per Yb, are from rougher runs with fewer k-points, on one structure close to the final one. With the two compared states relaxed and with the full k-points, the best other state lies within 0.1 meV per Yb of it.", "Parallel spins gain 536 meV per Yb on leaving the crystal's symmetry, under which the electrons share a degenerate level's orbitals equally. That comes from filling some of those orbitals rather than others, together with the distortion, and mostly from the filling if the atoms hardly move.", "Spin–orbit coupling, which the search of orders leaves out, splits an f shell's levels by itself, so the real crystal may gain nothing by distorting.", "A distortion to a lower symmetry shifts atoms by up to 0.02 Å, which is averaged out in the structure that is given."]}}